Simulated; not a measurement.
{"formula": "Sc6RhCu5", "space_group": "Cmmm", "property": "electric field gradients and quadrupole couplings", "method": {"name": "r²SCAN", "program": "dft", "known_error": "In our tests on 74 crystals, 83 quadrupole couplings of various elements lay typically 10% from the measured ones, and within 25% four times in five, though small ones can be far off."}, "caution": "Some of these results are doubtful; see the notes after them.", "values": {"sites": null}, "structure": {"cell": {"a": 4.58, "b": 13.767, "c": 6.433}, "sites": [["Sc", "4k", 0, 0, 0.2485], ["Sc", "8n", 0, 0.3342, 0.2498], ["Rh", "2b", 0.5, 0, 0], ["Cu", "2c", 0.5, 0, 0.5], ["Cu", "4i", 0, 0.166, 0], ["Cu", "4j", 0, 0.1644, 0.5]], "relaxed_in": "r²SCAN", "starting_structure": "a calculated one from the Alexandria database"}, "ground_state": {"method": "r²SCAN", "program": "dft", "energy_above_hull_meV_per_atom": 3, "magnetic_order": "none"}, "notes_on_the_results": {"notes": ["The gradients are for atoms at rest. Vzz is the tensor's principal value of largest size, in 10²¹ V/m², and η its asymmetry. C_Q is the size of eQVzz/h, for ⁶³Cu, which has spin 3/2 and Q = −220 mb (Stone, IAEA, INDC(NDS)-0833, 2021). A site's number counts its element's sites in the structure's order. None is given as a value, since a gradient at Cu didn't settle.", "At Cu1, Vzz = +0.52 along c and η = 0.38, so ⁶³Cu has C_Q = 2.75 MHz and its NQR line at 1.41 MHz. A coarser mesh of k-points changes it by 23%.", "The gradient at Cu2 didn't settle, since its Vzz of about −0.18 changes by 0.09 on a coarser mesh of k-points.", "The gradient at Cu3 didn't settle, since its Vzz of about +0.24 changes by 0.20 on a coarser mesh of k-points.", "By Löwdin's projections, Cu1's d orbitals hold 9.69 electrons, and dxy + dx²−y² − (dxz + dyz)/2 − dz² is 0.00, with z along the axis of Vzz. These counts move charge from anions to cations, so they compare only between sites with like neighbours, and to about 0.03 electron. A positive imbalance makes Vzz more positive, but uneven p orbitals, which aren't counted, often outweigh it.", "Vzz at other sites: Sc1 +0.76, Sc2 −0.62, Rh −1.12 (with η = 0.84, so of unsure sign).", "At another element's site that isn't called unsure, a coarser mesh of k-points may change the gradient by up to a quarter, or by 0.04 × 10²¹ V/m² where it is small."]}, "run_times": {"this_property": ["r²SCAN single point with electric field gradients (12 atoms, 900 k-points): 22 s on 16 vCPUs (AMD EPYC).", "r²SCAN single point with electric field gradients (12 atoms, 432 k-points): 46 s on 4 vCPUs (AMD EPYC).", "r²SCAN single point (12 atoms, 432 k-points): 62 s on 4 vCPUs (AMD EPYC).", "Together these used 13 vCPU-minutes."]}}